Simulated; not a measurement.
{"formula": "Na6CaBr8", "space_group": "Fm-3m", "property": "band gap", "method": {"name": "HSE06, without phonons or spin–orbit coupling, but for the values that name the coupling", "program": "dft"}, "notes": ["The change that spin–orbit coupling makes to the gap is from HSE06 made self-consistent with it."], "values": {"band_gap_eV": 5.62, "gap_type": "direct", "valence_top_at": "Γ", "conduction_bottom_at": "Γ", "least_direct_gap_eV": 5.62, "band_gap_with_spin_orbit_eV": 5.44, "least_direct_gap_with_spin_orbit_eV": 5.44}, "structure": {"cell": {"a": 11.808}, "sites": [["Na", "24d", 0, 0.25, 0.25], ["Ca", "4a", 0, 0, 0], ["Br", "8c", 0.25, 0.25, 0.25], ["Br", "24e", 0.2441, 0, 0]], "relaxed_in": "r²SCAN+rVV10", "starting_structure": "a calculated one from the Alexandria database"}, "ground_state": {"method": "r²SCAN+rVV10", "program": "dft", "energy_above_hull_meV_per_atom": 1, "band_gap_eV": 5.11, "magnetic_order": "none"}, "notes_on_the_results": {"on_the_method": {"known_error": "In our tests on ten ionic halides to which it gave 4 to 6 eV, HSE06 was 1.1 to 2.6 eV narrower than the measured band gap."}}, "run_times": {"this_property": ["HSE06 single point with band energies (15 atoms, 16 k-points, bands at 2 k-points): 14 s on 16 vCPUs (AMD EPYC).", "r²SCAN+SOC single point with band energies (15 atoms, 16 k-points, with a search for the band edges over many further k-points): 7 s on 16 vCPUs (AMD EPYC).", "HSE06+SOC single point (15 atoms, 16 k-points): 53 s on 16 vCPUs (AMD EPYC).", "r²SCAN single point, 2 runs (15 atoms): 6 s (3×3×3 k-mesh) and 8 s (5×5×5 k-mesh) on 4 vCPUs (AMD EPYC).", "r²SCAN single point with band energies, 2 runs (15 atoms, 3×3×3 k-mesh): 7 s (bands at 2 k-points) and 11 s (bands at 22 k-points) on 4 vCPUs (AMD EPYC).", "Together these used 22 vCPU-minutes."]}}